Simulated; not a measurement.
{"formula": "SrPdCu2Ga", "space_group": "Imm2", "property": "relaxed structure and formation energy", "method": {"name": "r²SCAN", "program": "dft", "known_error": "On alloys and other crystals with few anions or none in our tests, it missed measured formation enthalpies by 0.05 eV per atom and volumes by 1.5% on average. Its competing phases and elements may have used any of our builds. Put on one zero, their energies agreed within 0.13 meV per atom in nine of ten, but about one magnetic run in fifty ended in another state."}, "notes": ["A learned potential took the relaxation's first steps, and DFT finished it. No distortion of lower symmetry was looked for, except any that an order of spins or orbitals brings, so the crystal may be unstable against one.", "The hull is built from a list of measured and predicted phases of these elements, in the same method. Most of those were relaxed by a learned potential and then loosely by DFT, which in a few left the potential's cell as it was.", "In our tests the cohesive energies of 22 transition metals missed by 0.4 eV per atom on average, and a compound carries its elements' errors in proportion.", "The states at the Fermi level are averaged over about 0.1 eV.", "A label such as Cu1 counts that element's sites, in the structure's order.", "The formation energy is relative to fcc Sr (ferromagnetic in r²SCAN, unlike the real metal; the moments lower that metal by about 8 meV per Sr atom), fcc Pd (ferromagnetic in r²SCAN, unlike the real metal; the moments lower that metal by about 10 meV per Pd atom), fcc Cu and α-Ga.", "Our list of phases has no other structure of this formula, so none was compared."], "structure": {"cell": {"a": 4.338, "b": 4.401, "c": 9.798}, "sites": [["Sr", "2a", 0, 0, 0], ["Pd", "2b", 0, 0.5, 0.2532], ["Cu", "2a", 0, 0, 0.381], ["Cu", "2b", 0, 0.5, 0.7502], ["Ga", "2a", 0, 0, 0.6315]], "relaxed_in": "r²SCAN", "before_relaxation": {"source": "a calculated one from the Alexandria database", "space_group": "Imm2", "cell": {"a": 4.382, "b": 4.407, "c": 10.009}, "sites": [["Sr", "2a", 0, 0, 0], ["Pd", "2b", 0, 0.5, 0.253], ["Cu", "2a", 0, 0, 0.3841], ["Cu", "2b", 0, 0.5, 0.7514], ["Ga", "2a", 0, 0, 0.6311]]}}, "values": {"formation_energy_eV_per_atom": -0.317, "energy_above_hull_meV_per_atom": 116, "cohesive_energy_eV_per_atom": 3.62, "band_gap_eV": 0.0, "states_at_fermi_level_per_eV_per_atom": 0.51, "unenhanced_sommerfeld_coefficient_mJ_per_K2_per_mol_of_atoms": 1.21, "density_g_per_cm3": 6.94, "volume_Å3_per_atom": 18.7, "magnetic_order": "none", "dimensions_of_bonding": 3, "is_polar": true, "nearest_neighbours_Å": {"Cu–Ga": 2.45, "Pd–Ga": 2.48, "Sr–Pd": 3.25}, "neighbours": {"Sr": "4 Pd (2 at 3.25 and 2 at 3.32 Å), 8 Cu (2 at 3.27, 2 at 3.29 and 4 at 3.30 Å) and 4 Ga at 3.35 Å", "Pd": "2 Ga at 2.48 Å, 2 Cu at 2.53 Å and 4 Sr (2 at 3.25 and 2 at 3.32 Å) [4 more Cu at 3.09 Å]", "Cu1": "1 Ga at 2.45 Å, 2 Cu at 2.52 Å, 2 Pd at 2.53 Å and 4 Sr at 3.30 Å", "Cu2": "2 Ga at 2.49 Å, 2 Cu at 2.52 Å, 4 Pd at 3.09 Å and 4 Sr (2 at 3.27 and 2 at 3.29 Å) [distorted cuboctahedron]", "Ga": "3 Cu (1 at 2.45 and 2 at 2.49 Å), 2 Pd at 2.48 Å and 4 Sr at 3.35 Å"}, "lowest_mixture_of_other_formulas": [{"formula": "SrPdGa", "space_group": "P2_1/c", "share_of_atoms": 0.6, "formation_energy_eV_per_atom": -0.72, "structure_is_by_analogy": true}, {"formula": "Cu", "share_of_atoms": 0.4}], "energy_above_that_mixture_meV_per_atom": 116}, "notes_on_the_results": {"notes": ["No lower state came from starting with parallel spins."]}, "run_times": {"relaxation_and_ground_state": ["The learned potential PET-MAD, first guess at the structure, which DFT may not use (5 atoms): 11 s on 4 vCPUs (Intel Xeon).", "r²SCAN single point, 5 runs (5 atoms): from 7 s (320 k-points, light settings) to 20 s (972 k-points) on 4 vCPUs, summing to 69 s.", "r²SCAN relaxation (5 atoms, 432 k-points, 6 steps): 24 s on 4 vCPUs (AMD EPYC).", "r²SCAN relaxation (5 atoms, 972 k-points, 6 steps): 14 s on 16 vCPUs (AMD EPYC).", "r²SCAN single point with band energies (5 atoms, 480 k-points, bands at 363 k-points): 30 s on 4 vCPUs (AMD EPYC).", "Together these used 13 vCPU-minutes."]}}